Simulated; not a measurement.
{"formula": "Cs3GdO3", "space_group": "C2/m", "property": "effective masses", "method": {"name": "r²SCAN+rVV10 without spin–orbit coupling or phonons, as the bare bands' conductivity masses, averaged over each edge's carriers at 300 K", "program": "The DFT code and BoltzTraP2 26.3.1", "known_error": "We have no test on magnets or on bands as narrow as its holes', whose masses depend strongly on the functional, and whose real carriers often hop as small polarons."}, "notes": ["A carrier's mass is the harmonic mean over directions.", "The distance to the next band is the least at one k-point, among the states within 0.1 eV of the edge.", "Spin–orbit coupling on its heavy atoms can change the masses markedly.", "The moments are held in their order, which a real crystal may have lost at 300 K. Another order, even of nearly the same energy, can halve or double a heavy mass.", "Coordinates of k are in the reciprocal axes of the conventional cell.", "The remaining notes are on the crystal's structure and ground state.", "The gap in r²SCAN+rVV10 is typically 20 to 30% too narrow, by our tests.", "r²SCAN+rVV10 can choose the wrong magnetic order, or give one to a crystal that really has none."], "structure": {"cell": {"a": 7.951, "b": 12.556, "c": 7.562, "beta": 100.7}, "sites": [["Cs", "4g", 0, 0.2062, 0], ["Cs", "4h", 0, 0.262, 0.5], ["Cs", "4i", 0.357, 0, 0.1472], ["Gd", "4i", 0.1757, 0, 0.6532], ["O", "4i", 0.1035, 0, 0.3544], ["O", "8j", 0.1955, 0.3608, 0.2303]], "relaxed_in": "r²SCAN+rVV10", "starting_structure": "a calculated one, made by putting other elements into a structure from the Materials Project or the Crystallography Open Database and relaxing it with the learned potential PET-OMat"}, "values": {"electron_mass_mₑ": 0.57, "electron_masses_by_direction_mₑ": {"at 2° from [101]": 0.44, "at 4° from [10−1]": 0.64, "along b": 0.67}, "electron_density_of_states_mass_mₑ": 0.55, "effective_density_of_conduction_states_at_300_K_per_cm3": 1e+19, "conduction_bottom_at": "Γ", "distance_to_the_next_conduction_band_of_its_spin_eV": 1.41, "hole_mass_mₑ": 11, "hole_masses_by_direction_mₑ": {"at 16° from [101]": 9.2, "along b": 11, "at 19° from [10−1]": 13}, "hole_density_of_states_mass_mₑ": 11, "effective_density_of_valence_states_at_300_K_per_cm3": 9.3e+20, "valence_top_at": "near k = (0.4, 0, 0.26)", "distance_to_the_next_valence_band_of_its_spin_eV": 0.0}, "ground_state": {"method": "r²SCAN+rVV10", "program": "dft", "energy_above_hull_meV_per_atom": 52, "magnetic_order": "antiferromagnetic"}, "notes_on_the_results": {"notes": ["The remaining notes are on the crystal's structure and ground state.", "Another structure of this formula, one built by analogy in space group P2_1/c, lies 14 meV per atom below the crystal."]}, "run_times": {"this_property": ["r²SCAN+rVV10 single point with band energies, 6 runs (14 atoms, 5×5×5 k-mesh, spin-polarised): from 39 s (bands at 1 k-point) to 3.0 min (bands at 320 k-points) on 16 vCPUs (Intel Xeon), summing to 11 min.", "BoltzTraP2, band interpolation and Boltzmann transport (14 atoms, 18 bands, 504 irreducible k-points): 8 s on 4 vCPUs (Intel Xeon).", "Together these used 2.8 vCPU-hours."]}}